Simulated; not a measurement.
{"material": "AlN with B on 16.7% of the cation sites, as a (0001) film at +3% biaxial strain", "series": ["AlN with 8 X on cation sites, in a cell of 48 formula units, as a film at +3% strain: the element X changes", "AlN with n B on cation sites, in a cell of 48 formula units, as a film at +3% strain: the number n changes", "AlN with 8 B on cation sites, in a cell of 48 formula units, as a film: the strain changes", "Wurtzites with 8 B on cation sites, in a cell of 48 formula units, as a film at +3% strain: the host changes"], "method": "Plane-wave PAW DFT in our DFT code, with static nuclei, in a neutral periodic cell of 48 formula units, Al40B8N48. Structures were searched with the learned potential PET-MAD, which also proposed the steps, and relaxed on r²SCAN+rVV10's forces at the k-point (¼, ¼, ¼). Values in r²SCAN, PBEsol and LDA are each relaxed again in that functional, on its own lattice, and HSE06's are single points on the r²SCAN+rVV10 structures. Energies, gaps and charges are taken on four k-points that include Γ, after a search for lower electronic states, which also tries spin in the main method, and in the others if the gap is narrow. A gap is between the last filled and the first empty level there, a defect's included. The smooth cutoff is centred at 570 eV, or 510 eV in HSE06. The film is a bulk cell with no surfaces, whose plane is held at this strain from the same composition's stress-free wurtzite phase (positive is tensile). Its height is free. The cations are in one fixed quasi-random arrangement. Coordinations are Hoppe's effective ones, with their weighted bond lengths. The layered structure is the wurtzite's own cell, relaxed with each column's mean buckling held at zero, so it needn't be a minimum. Two cells' levels are lined up by the mean electrostatic potential at their N atoms. There is no vibrational, surface or interface energy.", "known_errors": ["The checks against measurements give mean differences, for r²SCAN+rVV10 unless another method is named. Our marks were set beforehand. A value's is in brackets, and changes between compositions or stresses have to be within 50% of their size, with 80% going the right way.", "The lattice constant a, against AlScN and GaScN films: 0.8% off on 13 values (mark 1%); the changes are 31% off; 9 of 9 go the right way. This met our marks.", "The ratio c/a, against AlScN, AlBN, GaScN and ZnMgO films: 0.9% off on 20 values (mark 1.5%); the changes are 33% off; 12 of 12 go the right way. This met our marks.", "The HSE06 gap, against AlScN, AlBN, AlYN and ZnMgO films: 12% off on 13 values (mark 10%); the changes are 39% off; 7 of 8 go the right way. This missed our marks.", "The dopant's share past which rock salt is lower than wurtzite, against where it first appears in films: 33% off on 4 values (mark 25%). This missed our marks. It's 49% against 35 to 40% in AlScN, 37% against 58% in ZnMgO, and 19% against 30% in AlCrN.", "Other dopants weren't checked, nor the effects of vacancies or strain.", "VASP's r²SCAN+rVV10 differs by 1% on 7 energies (of 339 meV per formula unit on average).", "In undoped crystals, on 33 energies (of 350 meV per formula unit on average), the differences from the RPA are 3% for r²SCAN+rVV10, 5% for r²SCAN, 9% for PBEsol, 6% for LDA and 4% for HSE06.", "A doped cell's stress-free phases are searched twice, the second time harder. So a lower form may remain.", "Another quasi-random arrangement of the dopants changed 36 energies between phases by 5% on average, and 27 meV per formula unit at most."], "energy_over_the_wurtzite_phase_meV_per_formula_unit": {"layered hexagonal (held flat)": {"r²SCAN+rVV10": 253.6, "r²SCAN": 255.3, "PBEsol": 237.2, "LDA": 244.6, "HSE06": 253.0, "methods_agree_on_the_sign": "yes"}}, "lowest_of_these": {"r²SCAN+rVV10": "wurtzite", "r²SCAN": "wurtzite", "PBEsol": "wurtzite", "LDA": "wurtzite", "HSE06": "wurtzite"}, "changes": {"from": "AlN with B on 16.7% of the cation sites, as a (0001) film at 0% biaxial strain", "the layered hexagonal (held flat) phase's energy over the wurtzite phase's, in meV per formula unit": {"r²SCAN+rVV10": -110.7, "r²SCAN": -103.6, "PBEsol": -114.5, "LDA": -122.0, "HSE06": -107.9, "methods_agree_on_the_sign": "yes"}, "the wurtzite phase's gap, in eV": {"r²SCAN+rVV10": -1.16, "r²SCAN": -1.19, "PBEsol": -1.01, "LDA": -0.73, "HSE06": -1.19, "methods_agree_on_the_sign": "yes"}, "the wurtzite phase's last filled and first empty levels, in eV": {"HSE06": [0.94, -0.24]}}, "phases": {"wurtzite": {"search": "PET-MAD relaxed 25 starts, of which 25 kept this phase, and r²SCAN+rVV10 refined 3.", "r²SCAN+rVV10": {"a_A": 3.109, "c_A": 4.76, "c_over_a": 1.531, "mean_u": 0.3856, "least_and_most_buckling_of_a_column_A": [0.46, 0.75], "volume_per_cation_site_A3": 19.92, "by_element": {"Al": {"coordination": 4.0, "bond_A": 1.902, "bader_charge_e": 2.5}, "B": {"coordination": 3.5, "bond_A": 1.609, "bader_charge_e": 2.21}, "N": {"coordination": 3.4, "bond_A": 1.807, "bader_charge_e": -2.45}}, "mean_stress_in_the_plane_GPa": 10.7}, "r²SCAN": {"a_A": 3.112, "c_A": 4.767}, "PBEsol": {"a_A": 3.116, "c_A": 4.76}, "LDA": {"a_A": 3.092, "c_A": 4.716}, "gap_eV": {"r²SCAN+rVV10": 3.83, "r²SCAN": 3.81, "PBEsol": 3.22, "LDA": 3.75, "HSE06": 4.57}}, "layered hexagonal (held flat)": {"r²SCAN+rVV10": {"a_A": 3.109, "c_A": 4.538, "c_over_a": 1.46, "mean_u": 0.5, "least_and_most_buckling_of_a_column_A": [0.0, 0.0], "volume_per_cation_site_A3": 18.99, "by_element": {"Al": {"coordination": 3.8, "bond_A": 1.879, "bader_charge_e": 2.52}, "B": {"coordination": 2.8, "bond_A": 1.509, "bader_charge_e": 2.26}, "N": {"coordination": 2.9, "bond_A": 1.741, "bader_charge_e": -2.47}}, "mean_stress_in_the_plane_GPa": -1.8}, "r²SCAN": {"a_A": 3.112, "c_A": 4.565}, "PBEsol": {"a_A": 3.116, "c_A": 4.525}, "LDA": {"a_A": 3.092, "c_A": 4.472}, "gap_eV": {"r²SCAN+rVV10": 3.78, "r²SCAN": 3.81, "PBEsol": 3.13, "LDA": 3.23, "HSE06": 4.55}, "last_filled_and_first_empty_levels'_shifts_from_the_wurtzite_phase_eV": {"HSE06": [0.09, 0.07]}}}, "r²SCAN+rVV10_structure_of_the_wurtzite_phase": {"cell_A": [[9.326, 0.0, 0.0], [0.0, 10.769, 0.0], [0.0, 0.0, 9.519]], "fractional_positions": {"Al": "0.9960 0.9986 0.9997; 0.1699 0.2541 0.9980; 0.0055 0.1675 0.2496; 0.1751 0.4247 0.2527; 0.0032 0.9995 0.4988; 0.1729 0.2522 0.4998; 0.0024 0.1672 0.7504; 0.1713 0.4282 0.7388; 0.9955 0.4973 0.0024; 0.1701 0.7468 0.9963; 0.9947 0.6615 0.2501; 0.1723 0.9131 0.2521; 0.0046 0.5036 0.4969; 0.1757 0.7465 0.4967; 0.9985 0.6677 0.7489; 0.1708 0.9143 0.7425; 0.3363 0.0023 0.9979; 0.5003 0.2488 0.9971; 0.3363 0.1686 0.2553; 0.4906 0.4373 0.2539; 0.4953 0.2589 0.5029; 0.3358 0.1721 0.7434; 0.3364 0.5076 0.9829; 0.4908 0.7504 0.0046; 0.4852 0.9150 0.2466; 0.4879 0.7456 0.4817; 0.4964 0.9126 0.7456; 0.8334 0.2509 0.0053; 0.6633 0.1750 0.2446; 0.6557 0.0035 0.4970; 0.8331 0.2483 0.4972; 0.6685 0.1632 0.7569; 0.8297 0.4149 0.7512; 0.6668 0.5056 0.0092; 0.8179 0.7490 0.0023; 0.8223 0.9139 0.2446; 0.6560 0.4962 0.4901; 0.8290 0.7526 0.4977; 0.6468 0.6602 0.7478; 0.8233 0.9166 0.7546", "B": "0.3350 0.9995 0.5075; 0.5369 0.4009 0.7647; 0.3295 0.6646 0.2506; 0.3281 0.5133 0.5069; 0.3285 0.6659 0.7396; 0.6615 0.9988 0.0094; 0.8687 0.3998 0.2698; 0.6960 0.6454 0.2677", "N": "0.9973 0.9959 0.1980; 0.1718 0.2559 0.1977; 0.0035 0.1682 0.4459; 0.1845 0.4268 0.4510; 0.9964 0.9968 0.6978; 0.1679 0.2557 0.6951; 0.0005 0.1681 0.9494; 0.1670 0.4215 0.9397; 0.9848 0.4850 0.2060; 0.1701 0.7391 0.1979; 0.9991 0.6717 0.4459; 0.1863 0.9237 0.4525; 0.9910 0.5007 0.6920; 0.1780 0.7441 0.6946; 0.9925 0.6682 0.9501; 0.1677 0.9164 0.9416; 0.3276 0.0075 0.1905; 0.4977 0.2652 0.1937; 0.3370 0.1521 0.4556; 0.4742 0.4279 0.4489; 0.3352 0.0038 0.6766; 0.5083 0.2702 0.7044; 0.3342 0.1679 0.9392; 0.5081 0.4152 0.9224; 0.3287 0.5232 0.1829; 0.4528 0.7498 0.1974; 0.3287 0.6490 0.4228; 0.4789 0.9251 0.4471; 0.3193 0.5315 0.6703; 0.4780 0.7416 0.6845; 0.3324 0.6688 0.9107; 0.5152 0.9250 0.9483; 0.6582 0.0018 0.1786; 0.8391 0.2698 0.2051; 0.6615 0.1719 0.4417; 0.8378 0.4148 0.4262; 0.6607 0.0010 0.6912; 0.8328 0.2484 0.6950; 0.6684 0.1500 0.9574; 0.8278 0.4162 0.9462; 0.6585 0.5252 0.2049; 0.8108 0.7351 0.2032; 0.6674 0.6646 0.4261; 0.8271 0.9202 0.4416; 0.6501 0.4851 0.6941; 0.8217 0.7474 0.6953; 0.6558 0.6666 0.9417; 0.8115 0.9236 0.9566"}}, "run_times": ["one phase's search with PET-MAD, and its r²SCAN+rVV10 relaxations in our DFT code (96 atoms): 140 s on 4 vCPUs (AMD EPYC).", "one phase's search with PET-MAD, and its r²SCAN+rVV10 relaxations in our DFT code (96 atoms): 214 s on 8 vCPUs (AMD EPYC).", "one phase's r²SCAN+rVV10 relaxations in our DFT code as a clamped film, with starts and steps from PET-MAD (96 atoms): 348 s on 4 vCPUs (AMD EPYC).", "one route's r²SCAN+rVV10 relaxations and elastic bands in our DFT code, with starts and steps from PET-MAD (96 atoms): 941 s on 8 vCPUs (AMD EPYC).", "r²SCAN+rVV10 single points in our DFT code, with a search for lower electronic states and Bader charges (96 atoms): 140 s on 16 vCPUs (AMD EPYC).", "the phases, bands and saddle relaxed again in r²SCAN, in our DFT code, with steps from PET-MAD (96 atoms): 474 s on 8 vCPUs (AMD EPYC).", "r²SCAN single points in our DFT code, with a search for lower electronic states (96 atoms): 33 s on 16 vCPUs (AMD EPYC).", "the phases, bands and saddle relaxed again in PBEsol, in our DFT code, with steps from PET-MAD (96 atoms): 475 s on 8 vCPUs (AMD EPYC).", "PBEsol single points in our DFT code, with a search for lower electronic states (96 atoms): 33 s on 16 vCPUs (AMD EPYC).", "the phases, bands and saddle relaxed again in LDA, in our DFT code, with steps from PET-MAD (96 atoms): 740 s on 8 vCPUs (AMD EPYC).", "LDA single points in our DFT code, with a search for lower electronic states (96 atoms): 29 s on 16 vCPUs (AMD EPYC).", "HSE06 single points in our DFT code, with a search for lower electronic states (96 atoms): 22 s on one H200."]}